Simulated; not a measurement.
{"formula": "Ba2Au7Ga", "space_group": "P-4m2", "property": "plasma frequency and Fermi velocity", "method": {"name": "r²SCAN", "program": "The DFT code and BoltzTraP2 26.3.1", "known_error": "In our tests on 28 metals, its plasma frequencies missed the measured ones by 13% in the median and were mostly too high, most of all in the magnets Fe and FeSn, at 1.7 and 2.6 times the measured."}, "notes": ["BoltzTraP2 interpolated the bands from 228 irreducible k-points. The sums over the Fermi surface are at 300 K, without spin–orbit coupling. The plasma frequency is Drude's, unscreened. All electrons are taken to have one mean free path λ, which isn't calculated. Correlations that make electrons heavier are left out."], "values": {"plasma_frequency_eV": 4.15, "rms_fermi_velocity_1e5_m_per_s": 7.18, "resistivity_times_mean_free_path_1e-16_ohm_m2": 21.1, "lowest_plasma_frequency_eV": 2.72, "highest_plasma_frequency_eV": 4.7, "resistivity_times_mean_free_path_along_best_axis_1e-16_ohm_m2": 16.5, "resistivity_times_mean_free_path_along_worst_axis_1e-16_ohm_m2": 47.4}, "structure": {"cell": {"a": 4.687, "c": 11.063}, "sites": [["Ba", "2g", 0, 0.5, 0.2428], ["Au", "1a", 0, 0, 0], ["Au", "1b", 0.5, 0.5, 0], ["Au", "1c", 0.5, 0.5, 0.5], ["Au", "2g", 0, 0.5, 0.6195], ["Au", "2g", 0, 0.5, 0.8622], ["Ga", "1d", 0, 0, 0.5]], "relaxed_in": "r²SCAN", "starting_structure": "a calculated one from the Alexandria database"}, "ground_state": {"method": "r²SCAN", "program": "dft", "energy_above_hull_meV_per_atom": 68, "magnetic_order": "none"}, "notes_on_the_results": {"notes": ["The plasma frequency is 4.70 eV in the ab plane and 2.72 along c, with a root mean square of 4.15. On their own k-mesh, these sums have 0.31 states per eV and atom at the Fermi level.", "The resistivity times λ is 16.5 × 10⁻¹⁶ Ω m² in the ab plane and 47.4 along c, with a harmonic mean of 21.1."]}, "run_times": {"this_property": ["r²SCAN single point with band energies (10 atoms, 196 k-points, bands at 40 k-points): 46 s on 4 vCPUs (Intel Xeon).", "r²SCAN single point with band energies, 4 runs (10 atoms, 196 k-points): from 11 s (bands at 92 k-points) to 29 s (bands at 320 k-points) on 16 vCPUs (AMD EPYC), summing to 86 s.", "BoltzTraP2, band interpolation and Boltzmann transport, 3 runs (10 atoms, 7 bands): from 5 s (40 irreducible k-points) to 7 s (92 irreducible k-points) on 4 vCPUs (AMD EPYC), summing to 18 s.", "Together these used 27 vCPU-minutes."]}}